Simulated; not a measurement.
{"material": "amorphous Si₈₂P₁₃Al₅ oxide", "family": "silicate glasses and oxynitrides", "design": {"base": "Si", "second": "Al", "second_percent": 5, "third": "P", "third_percent": 13, "fourth": null, "fourth_percent": 0, "nitrogen": 0}, "nominal_atomic_percent": {"Al": 1.64, "O": 67.11, "P": 4.28, "Si": 26.97}, "method": "One cell of this glass, which learned potentials quenched from the melt and DFT then relaxed. One cell's values scatter about the glass's. Springs kept the hot anions from pairing. So fast a quench leaves more disorder than a real glass has, and the composition may really crystallise or unmix. VASP then calculated the cells in r²SCAN+rVV10 at one k-point, without spin. A cell counts as relaxed if no force is over 0.15 eV/Å. A learned potential proposes how the ions follow a strain or a field, and directions in which it slides are pinned. That can leave one cell's modulus a fifth too high. The moduli are Voigt's averages, an upper bound. Neighbours are counted within 1.32 times the cation's usual distance to its three nearest anions, and their means are over the cations. The mean bond length averages each kind of bond's median. The formation energy is from the elements' crystals and molecules, whose runs had their own cutoff and k-meshes, with no correction. The electrons' responses are plain r²SCAN's. The spectrum is of independent electrons on a finer mesh, with the empty bands raised by HSE06's shift. Tauc's line is fitted where α is 30,000 to 200,000 per cm, and no gap is given where it ends well below the cells' lowest transitions. The index is at 633 nm, from ε∞ in a finite field, with that spectrum's dispersion.", "check_against_measurements": {"summary": "Against measurements on dense films and bulk glasses of oxides and oxynitrides, this method's mean error, and its root-mean-square error in a change, were: density 1% low and 5% (45 cases); Young's modulus 18% low and 21% (29 cases); index 1% high and 3% (34 cases); dielectric constant κ 3% low and 37% (76 cases); Tauc gap 13% low and 23% (31 cases, and 1 with no value). Over amorphous materials of all sorts, they were 1% high and 2% for 50 bond lengths, and 1% high and 13% for 53 coordination numbers. No formation energy or thermal conductivity was compared.", "properties": {"density": {"bar": "met", "least_change_taken_as_resolved": "12%"}, "Young's modulus": {"bar": "missed, with an error in a change of 21% (23% among films), against a bar of 11% and 64% for predicting no change", "least_change_taken_as_resolved": "26%"}, "refractive index": {"bar": "missed, with an error in a change of 4.1% among films, against a bar of 3.5% and 19% for predicting no change", "least_change_taken_as_resolved": "7%"}, "dielectric constant κ": {"bar": "missed, with an error in a change of 37% (45% among films), against a bar of 15% and 90% for predicting no change", "least_change_taken_as_resolved": "45%"}, "Tauc gap": {"bar": "missed, with an error in a change of 23%, against a bar of 9% and 39% for predicting no change", "least_change_taken_as_resolved": "26%"}, "mean bond length": {"bar": "missed, with an error in a change of 2.7% among films, against a bar of 2% and 22% for predicting no change", "least_change_taken_as_resolved": "4%"}, "mean coordination number": {"bar": "missed, with an error in a change of 13% (15% among films), against a bar of 10% and 69% for predicting no change", "least_change_taken_as_resolved": "17%"}}}, "atoms_in_the_cell": {"Al": 1, "O": 68, "P": 5, "Si": 27}, "density_g_per_cm3": 2.327, "youngs_modulus_gpa": 65.611, "mean_coordination": 4.0, "mean_bond_length_angstrom": 1.612, "formation_energy_ev_per_atom": -2.847, "bulk_modulus_gpa": 38.849, "shear_modulus_gpa": 26.922, "failures": [], "structure_from_the_learned_potential": {"cubic_cell_side_angstrom": 11.32, "positions_angstrom": {"Al": [[6.009, 1.258, 1.504]], "O": [[3.898, 4.375, 6.368], [2.198, 10.87, 11.204], [0.558, 8.271, 8.908], [0.937, 7.11, 1.978], [0.883, 4.676, 6.44], [6.315, 3.454, 10.165], [4.265, 11.306, 6.749], [5.937, 2.799, 2.33], [3.683, 6.587, 2.325], [3.834, 2.968, 10.162], [10.793, 9.26, 1.576], [1.902, 2.055, 0.467], [4.424, 1.199, 0.752], [10.955, 4.418, 0.396], [5.62, 5.343, 1.878], [0.382, 7.035, 5.539], [8.554, 3.742, 5.598], [2.258, 1.48, 7.464], [9.414, 7.43, 8.774], [6.294, 9.396, 10.994], [3.798, 8.907, 10.764], [1.27, 3.529, 8.737], [7.24, 1.375, 0.247], [10.644, 0.415, 5.394], [3.647, 3.724, 1.323], [6.651, 11.178, 8.091], [10.962, 1.795, 7.53], [3.663, 2.049, 5.241], [2.538, 5.798, 8.119], [4.83, 8.571, 1.719], [0.787, 1.101, 9.66], [7.518, 1.66, 6.627], [4.849, 4.797, 8.778], [7.816, 10.595, 4.831], [9.228, 11.159, 2.572], [5.283, 7.006, 0.168], [8.039, 1.742, 9.059], [10.806, 7.302, 11.062], [2.376, 8.0, 4.072], [0.478, 0.044, 3.014], [4.663, 6.796, 6.946], [8.453, 8.309, 3.927], [2.414, 9.997, 8.766], [6.578, 0.039, 2.591], [9.096, 3.416, 2.009], [4.215, 4.206, 3.806], [8.763, 8.727, 6.51], [0.131, 10.459, 7.542], [5.242, 2.355, 8.144], [4.436, 11.169, 9.49], [1.726, 5.496, 3.901], [9.023, 6.126, 6.427], [0.301, 9.466, 4.716], [11.066, 0.384, 0.617], [7.042, 7.251, 7.816], [6.045, 3.198, 5.275], [8.087, 5.737, 3.914], [6.328, 8.483, 5.615], [1.995, 0.107, 5.241], [9.447, 6.994, 1.945], [6.666, 7.318, 2.368], [0.024, 5.746, 8.86], [5.148, 9.156, 7.905], [8.856, 3.408, 10.785], [8.011, 1.685, 4.069], [10.513, 5.001, 4.482], [9.043, 0.016, 7.61], [1.949, 8.755, 6.633]], "P": [[9.699, 3.768, 0.732], [7.773, 0.846, 7.854], [5.04, 3.312, 9.244], [5.16, 8.636, 0.175], [5.215, 6.873, 1.789]], "Si": [[1.027, 2.001, 8.356], [1.151, 4.965, 8.024], [10.537, 0.336, 7.0], [3.476, 2.429, 0.392], [4.002, 5.461, 7.532], [3.055, 0.909, 6.185], [1.293, 8.32, 5.228], [0.568, 11.049, 4.582], [8.167, 7.051, 2.966], [7.82, 9.041, 5.211], [10.673, 10.837, 1.948], [4.463, 3.442, 5.187], [5.786, 7.94, 7.06], [2.192, 6.788, 2.99], [10.837, 7.651, 1.331], [7.509, 2.588, 5.27], [9.035, 5.181, 5.103], [3.218, 10.286, 10.114], [5.047, 10.76, 8.045], [10.854, 7.164, 9.458], [7.552, 2.433, 10.479], [1.13, 0.776, 11.195], [0.596, 5.498, 5.071], [8.602, 7.359, 7.393], [7.897, 0.177, 3.458], [1.227, 9.344, 7.95], [4.877, 3.97, 2.35]]}}, "structure_relaxed_by_dft": {"cubic_cell_side_angstrom": 11.311, "positions_angstrom": {"Al": [[6.001, 1.248, 1.496]], "O": [[3.891, 4.373, 6.353], [2.195, 10.857, 11.218], [0.567, 8.255, 8.905], [0.937, 7.103, 1.991], [0.884, 4.656, 6.438], [6.292, 3.422, 10.162], [4.256, 11.292, 6.727], [5.939, 2.799, 2.304], [3.694, 6.593, 2.313], [3.818, 2.962, 10.141], [10.78, 9.248, 1.576], [1.89, 2.056, 0.465], [4.417, 1.203, 0.743], [10.949, 4.396, 0.38], [5.617, 5.342, 1.832], [0.405, 7.022, 5.543], [8.551, 3.746, 5.606], [2.257, 1.484, 7.443], [9.408, 7.432, 8.782], [6.287, 9.435, 10.996], [3.808, 8.911, 10.752], [1.268, 3.518, 8.739], [7.237, 1.344, 0.247], [10.621, 0.401, 5.383], [3.642, 3.727, 1.313], [6.635, 11.173, 8.052], [10.946, 1.784, 7.526], [3.653, 2.054, 5.215], [2.534, 5.788, 8.114], [4.834, 8.58, 1.715], [0.806, 1.081, 9.644], [7.528, 1.671, 6.625], [4.848, 4.772, 8.76], [7.808, 10.599, 4.837], [9.202, 11.143, 2.562], [5.305, 7.032, 0.158], [8.018, 1.724, 9.05], [10.804, 7.281, 11.063], [2.394, 7.988, 4.076], [0.466, 0.042, 3.0], [4.663, 6.784, 6.944], [8.443, 8.31, 3.93], [2.404, 10.006, 8.771], [6.551, 0.043, 2.606], [9.085, 3.438, 2.009], [4.236, 4.22, 3.791], [8.76, 8.73, 6.512], [0.124, 10.439, 7.536], [5.229, 2.333, 8.136], [4.429, 11.178, 9.482], [1.744, 5.485, 3.901], [9.034, 6.128, 6.435], [0.304, 9.45, 4.705], [11.041, 0.384, 0.606], [7.038, 7.25, 7.817], [6.042, 3.19, 5.273], [8.074, 5.739, 3.932], [6.324, 8.485, 5.624], [1.986, 0.108, 5.225], [9.435, 6.984, 1.954], [6.645, 7.304, 2.395], [0.016, 5.737, 8.851], [5.13, 9.148, 7.912], [8.841, 3.39, 10.787], [8.014, 1.691, 4.064], [10.51, 5.006, 4.474], [9.026, 0.008, 7.603], [1.96, 8.758, 6.631]], "P": [[9.69, 3.764, 0.73], [7.762, 0.841, 7.838], [5.028, 3.291, 9.231], [5.165, 8.655, 0.177], [5.217, 6.871, 1.775]], "Si": [[1.026, 1.993, 8.344], [1.147, 4.953, 8.025], [10.521, 0.323, 6.991], [3.464, 2.43, 0.383], [3.997, 5.451, 7.525], [3.049, 0.909, 6.162], [1.306, 8.316, 5.228], [0.558, 11.038, 4.569], [8.156, 7.047, 2.977], [7.815, 9.044, 5.216], [10.648, 10.825, 1.938], [4.462, 3.443, 5.172], [5.777, 7.938, 7.067], [2.204, 6.781, 2.99], [10.828, 7.639, 1.339], [7.51, 2.592, 5.267], [9.036, 5.184, 5.111], [3.216, 10.292, 10.114], [5.031, 10.755, 8.034], [10.849, 7.155, 9.457], [7.542, 2.411, 10.474], [1.123, 0.771, 11.187], [0.608, 5.484, 5.07], [8.601, 7.361, 7.398], [7.882, 0.182, 3.46], [1.229, 9.337, 7.951], [4.882, 3.974, 2.328]]}}, "run_times": ["melt and quench on the learned potential PET-MAD-S 1.6 (with VASP's single points, to correct its pressure), 6 runs (100 to 101 atoms): 7,460 to 8,152 s each on 4 vCPUs (AMD EPYC).", "r²SCAN+rVV10 relaxation in VASP, 6 runs (100 to 101 atoms): 239 to 977 s each on 16 vCPUs (AMD EPYC, Intel Xeon).", "r²SCAN response to a field in VASP, 4 runs (100 to 101 atoms): 810 to 1,958 s each on 16 vCPUs (AMD EPYC, Intel Xeon).", "r²SCAN+rVV10 force constants in VASP, 4 runs (100 to 101 atoms): 656 to 1,078 s each on 16 vCPUs (AMD EPYC, Intel Xeon).", "r²SCAN+rVV10 elastic constants in VASP, 6 runs (100 to 101 atoms): 662 to 1,208 s each on 16 vCPUs (AMD EPYC, Intel Xeon).", "HSE06 levels in VASP, 4 runs (100 to 101 atoms): 146 to 202 s each on 16 vCPUs (AMD EPYC, Intel Xeon).", "r²SCAN optical spectrum in VASP, 4 runs (100 to 101 atoms): 492 to 904 s each on 16 vCPUs (AMD EPYC, Intel Xeon).", "r²SCAN response to a field in VASP (again, by damped steps, as the Born charges had missed their sum rule), 2 runs (100 to 101 atoms): 2,487 to 3,871 s each on 16 vCPUs (AMD EPYC)."]}